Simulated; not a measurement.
{"formula": "BaYF5", "space_group": "P2_1/m", "property": "relaxed structure and formation energy", "method": {"name": "r²SCAN", "program": "dft", "known_error": "On oxides and halides in our tests, it missed measured formation enthalpies by 0.07 eV per atom and volumes by 1% on average. Its competing phases and elements may have used any of our builds. Put on one zero, their energies agreed within 0.13 meV per atom in nine of ten, but about one magnetic run in fifty ended in another state."}, "notes": ["A learned potential took the relaxation's first steps, and DFT finished it. No distortion of lower symmetry was looked for, except any that an order of spins or orbitals brings, so the crystal may be unstable against one.", "The hull is built from a list of measured and predicted phases of these elements, in the same method. Most of those were relaxed by a learned potential and then loosely by DFT, which in a few left the potential's cell as it was.", "In our tests the cohesive energies of 22 transition metals missed by 0.4 eV per atom on average, and a compound carries its elements' errors in proportion.", "A label such as Ba1 counts that element's sites, in the structure's order.", "The formation energy is relative to bcc Ba, hcp Y (ferromagnetic in r²SCAN, unlike the real metal; the moments lower that metal by about 40 meV per Y atom) and F₂ molecules.", "The relaxed crystal is itself among the listed phases, one from the Materials Project.", "The gap of a halide in r²SCAN is typically 25 to 35% too narrow, by our tests."], "structure": {"cell": {"a": 7.56, "b": 7.556, "c": 7.975, "beta": 91.12}, "sites": [["Ba", "2e", 0.1406, 0.25, 0.0343], ["Ba", "2e", 0.6675, 0.25, 0.763], ["Y", "2e", 0.2127, 0.25, 0.5203], ["Y", "2e", 0.6883, 0.25, 0.2419], ["F", "2e", 0.0225, 0.25, 0.723], ["F", "2e", 0.4843, 0.25, 0.047], ["F", "2e", 0.5146, 0.25, 0.4604], ["F", "2e", 0.9342, 0.25, 0.3895], ["F", "4f", 0.1783, 0.5844, 0.9559], ["F", "4f", 0.2322, 0.0616, 0.316], ["F", "4f", 0.3405, 0.0462, 0.6904]], "relaxed_in": "r²SCAN", "before_relaxation": {"source": "a calculated one from the Alexandria database", "space_group": "P2_1/m", "cell": {"a": 7.669, "b": 7.674, "c": 8.06, "beta": 91.19}, "sites": [["Ba", "2e", 0.1438, 0.25, 0.0326], ["Ba", "2e", 0.6731, 0.25, 0.7609], ["Y", "2e", 0.2126, 0.25, 0.5195], ["Y", "2e", 0.6895, 0.25, 0.2423], ["F", "2e", 0.0256, 0.25, 0.7222], ["F", "2e", 0.4875, 0.25, 0.0451], ["F", "2e", 0.5164, 0.25, 0.4607], ["F", "2e", 0.9333, 0.25, 0.3902], ["F", "4f", 0.1763, 0.5853, 0.9551], ["F", "4f", 0.2319, 0.0628, 0.3152], ["F", "4f", 0.3397, 0.0446, 0.6885]]}}, "values": {"formation_energy_eV_per_atom": -4.331, "energy_above_hull_meV_per_atom": 62, "cohesive_energy_eV_per_atom": 5.84, "band_gap_eV": 7.47, "gap_is_direct": false, "least_direct_gap_eV": 7.51, "density_g_per_cm3": 4.68, "volume_Å3_per_atom": 16.27, "magnetic_order": "none", "dimensions_of_bonding": 3, "is_polar": false, "nearest_neighbours_Å": {"Y–F": 2.17, "Ba–F": 2.56}, "neighbours": {"Ba1": "8 F at 2.60 to 2.74 Å [1 more F at 3.26 Å]", "Ba2": "9 F at 2.56 to 2.96 Å", "Y1 and Y2": "7 F at 2.17 to 2.34 Å", "F1, F2 and F6": "1 Y at 2.17 to 2.18 Å and 2 Ba at 2.56 to 2.74 Å", "F3 and F7": "2 Y at 2.20 to 2.34 Å (139° apart) and 1 Ba at 2.66 to 2.96 Å", "F4": "2 Y at 2.18 and 2.33 Å (174° apart)", "F5": "1 Y at 2.27 Å and 3 Ba (1 at 2.62, 1 at 2.72 and 1 at 2.80 Å)"}, "shortest_distances_of_other_pairs_Å": {"Ba–Y": 3.82}, "lowest_mixture_of_other_formulas": [{"formula": "Ba4Y3F17", "space_group": "P1", "share_of_atoms": 0.686, "formation_energy_eV_per_atom": -4.376, "structure_is_from": "the Materials Project"}, {"formula": "BaY2F8", "space_group": "C2/m", "share_of_atoms": 0.314, "formation_energy_eV_per_atom": -4.432, "structure_is_from": "the Materials Project"}], "energy_above_that_mixture_meV_per_atom": 62}, "notes_on_the_results": {"notes": ["Through its 8 F, Ba1 shares a face with 1 Ba, edges with 4 Ba and 2 Y, and corners with 1 Ba and 4 Y. Through its 9 F, Ba2 shares faces with 1 Ba and 2 Y, edges with 2 Ba, and corners with 1 Ba and 6 Y. Through its 7 F, Y1 shares a face with 1 Ba, an edge with 1 Ba, and corners with 4 Ba and 4 Y. Through its 7 F, Y2 shares a face with 1 Ba, an edge with 1 Ba, and corners with 6 Ba and 4 Y.", "Another structure of this formula, one from the Materials Project in space group C2/c, lies 54 meV per atom below the crystal. That structure has a formation energy of −4.385 eV per atom and 15.0 Å³ per atom, and is listed with 14 atoms in its primitive cell. On its own mesh of k-points, that structure's gap is 8.2 eV in r²SCAN.", "No moments survive from a start with parallel spins.", "The band gap is indirect, from the zone-boundary point k = (0.5, 0, 0) to Γ. The least direct gap lies at Γ. Here k is in the reciprocal axes of the conventional cell."]}, "run_times": {"relaxation_and_ground_state": ["The learned potential PET-MAD, first guess at the structure, which DFT may not use (28 atoms): 13 s on 4 vCPUs (AMD EPYC).", "r²SCAN single point, 2 runs (28 atoms): 13 s (3×3×3 k-mesh, spin-polarised) and 19 s (90 k-points) on 16 vCPUs (AMD EPYC).", "r²SCAN relaxation (28 atoms, 3×3×3 k-mesh, 5 steps): 10 s on 16 vCPUs (AMD EPYC).", "r²SCAN single point with band energies, 2 runs (28 atoms, 3×3×3 k-mesh): 8 s (bands at 26 k-points) and 26 s (bands at 81 k-points) on 16 vCPUs (AMD EPYC).", "Together these used 21 vCPU-minutes."]}}